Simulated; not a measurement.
{"formula": "C12H12O3S", "space_group": "P-1", "property": "effective masses", "method": {"name": "r²SCAN+rVV10 without spin–orbit coupling or phonons, as the bare bands' conductivity masses, averaged over each edge's carriers at 300 K", "program": "The DFT code and BoltzTraP2 26.3.1"}, "notes": ["A carrier's mass is the harmonic mean over directions.", "The distance to the next band is the least at one k-point, among the states within 0.1 eV of the edge.", "Coordinates of k are in the reciprocal axes of the conventional cell.", "The remaining notes are on the crystal's structure and ground state.", "In a crystal of molecules, the gap in r²SCAN+rVV10 was typically 35 to 45% narrower than by G₀W₀ in our tests."], "structure": {"cell": {"a": 6.915, "b": 8.131, "c": 9.734, "alpha": 80.63, "beta": 85.13, "gamma": 85.72}, "sites": [["C", "2i", 0.1234, 0.2905, 0.4299], ["C", "2i", 0.1655, 0.2475, 0.1802], ["C", "2i", 0.1672, 0.1782, 0.321], ["C", "2i", 0.2052, 0.1423, 0.0803], ["C", "2i", 0.206, 0.0061, 0.3608], ["C", "2i", 0.2179, 0.163, 0.9301], ["C", "2i", 0.2447, 0.9712, 0.1244], ["C", "2i", 0.2439, 0.8987, 0.2626], ["C", "2i", 0.2654, 0.0082, 0.895], ["C", "2i", 0.2937, 0.3818, 0.4566], ["C", "2i", 0.3029, 0.9485, 0.7601], ["C", "2i", 0.3503, 0.4782, 0.842], ["H", "2i", 0.0066, 0.3842, 0.4021], ["H", "2i", 0.0768, 0.2179, 0.5307], ["H", "2i", 0.1293, 0.3801, 0.1497], ["H", "2i", 0.1816, 0.8797, 0.7387], ["H", "2i", 0.207, 0.9556, 0.471], ["H", "2i", 0.2698, 0.7654, 0.2934], ["H", "2i", 0.3234, 0.0543, 0.677], ["H", "2i", 0.3409, 0.5868, 0.7604], ["H", "2i", 0.3226, 0.5197, 0.9432], ["H", "2i", 0.4344, 0.8654, 0.7605], ["H", "2i", 0.4944, 0.4148, 0.8336], ["H", "2i", 0.4435, 0.6396, 0.4987], ["O", "2i", 0.28, 0.8894, 0.012], ["O", "2i", 0.2807, 0.5331, 0.4601], ["O", "2i", 0.4548, 0.2885, 0.4774], ["S", "2i", 0.1662, 0.3428, 0.8119]], "relaxed_in": "r²SCAN+rVV10", "starting_structure": "a measured one from the Crystallography Open Database"}, "values": {"electron_mass_mₑ": 4.7, "electron_masses_by_direction_mₑ": {"at 6° from [10−1]": 2.4, "at 11° from b": 4.9, "at 25° from [101]": 34}, "electron_density_of_states_mass_mₑ": 6.4, "effective_density_of_conduction_states_at_300_K_per_cm3": 4.1e+20, "conduction_bottom_at": "zone-boundary point k = (0, 0.5, 0)", "distance_to_the_next_conduction_band_eV": 0.07, "hole_mass_mₑ": 7.1, "hole_masses_by_direction_mₑ": {"at 11° from the normal to the bc plane": 3.6, "at 3° from [01−1]": 11, "at 16° from [011]": 18}, "hole_density_of_states_mass_mₑ": 7.2, "effective_density_of_valence_states_at_300_K_per_cm3": 4.8e+20, "valence_top_at": "zone-boundary point k = (0, 0.5, 0.5)", "distance_to_the_next_valence_band_eV": 0.08}, "ground_state": {"method": "r²SCAN+rVV10", "program": "dft", "energy_above_hull_meV_per_atom": 165, "magnetic_order": "none"}, "notes_on_the_results": {"notes": ["The remaining notes are on the crystal's structure and ground state.", "Its volume ends 5% smaller than in the measured structure from which it began. The calculation leaves out thermal and zero-point expansion."], "on_the_method": {"known_error": "We have no test on crystals of molecules or on bands as narrow as its electrons' and holes', whose masses depend strongly on the functional, and whose real carriers often hop as small polarons."}}, "run_times": {"this_property": ["r²SCAN+rVV10 single point with band energies, 6 runs (56 atoms, 18 k-points): from 7 s (bands at 2 k-points) to 54 s (bands at 320 k-points) on 16 vCPUs, summing to 2.8 min.", "BoltzTraP2, band interpolation and Boltzmann transport (56 atoms, 5 bands, 489 irreducible k-points): 4 s on 4 vCPUs (Intel Xeon).", "Together these used 45 vCPU-minutes."]}}